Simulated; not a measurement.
{"material": "amorphous W₇₆B₂₄", "nominal_atomic_percent": {"B": 24.0, "W": 76.0}, "how_its_cells_were_made": "The learned potential PET-MAD-S 1.6 cooled 6 melts of about 100 atoms (starting temperature 4500 K) at 120 K/ps, with its pressure corrected to DFT's, to 45% of their starting temperature, and then to 300 K in a few ps. VASP, in r²SCAN at one k-point, without spin, then relaxed each glass's atoms and volume at 0 K. So fast a quench leaves more disorder than a real glass has, and the composition may really crystallise or unmix.", "cell": "Number 6 of 6. One cell's values scatter about the glass's.", "atoms_in_the_cell": {"B": 24, "W": 76}, "structure": {"method": "A learned potential's quench, relaxed in r²SCAN by VASP.", "cubic_cell_side_angstrom": 11.166, "positions_angstrom": {"B": [[9.09, 9.25, 9.65], [0.92, 1.21, 10.72], [5.93, 2.86, 8.83], [5.18, 2.05, 5.76], [7.57, 4.62, 6.14], [9.13, 3.44, 9.29], [5.68, 7.98, 0.36], [8.13, 8.26, 4.46], [5.47, 8.44, 6.07], [8.41, 3.34, 1.21], [8.62, 7.0, 3.42], [8.22, 3.19, 3.01], [9.6, 0.14, 3.52], [7.24, 6.88, 8.48], [10.55, 6.78, 0.1], [2.36, 6.24, 0.04], [2.36, 5.21, 9.85], [4.66, 7.66, 3.8], [2.61, 9.9, 7.09], [10.4, 10.98, 7.09], [6.41, 1.04, 0.54], [0.07, 6.53, 7.29], [10.73, 3.4, 4.75], [9.09, 0.99, 6.49]], "W": [[1.52, 7.86, 1.1], [9.1, 5.01, 11.05], [7.72, 5.29, 2.2], [7.14, 1.99, 7.24], [1.38, 0.58, 7.67], [3.4, 3.71, 5.27], [4.04, 9.4, 2.46], [3.87, 7.13, 9.91], [5.86, 0.37, 9.43], [6.69, 8.72, 9.66], [1.38, 2.7, 3.8], [6.42, 6.01, 10.61], [10.91, 1.08, 5.1], [3.62, 4.56, 0.59], [4.7, 2.49, 10.72], [2.95, 0.61, 9.87], [7.83, 1.14, 4.57], [10.82, 10.86, 9.74], [1.85, 7.71, 6.76], [10.22, 1.74, 8.31], [1.76, 10.54, 0.73], [4.23, 0.6, 1.18], [4.04, 2.04, 7.83], [10.76, 4.64, 8.61], [6.18, 3.1, 1.68], [10.79, 0.57, 1.6], [6.5, 7.62, 2.46], [3.04, 0.93, 5.61], [9.43, 3.32, 6.49], [8.27, 7.71, 0.53], [3.7, 9.48, 5.15], [8.24, 1.22, 1.96], [7.55, 2.45, 10.37], [5.25, 0.65, 3.73], [6.4, 10.06, 1.19], [6.36, 9.52, 4.32], [8.41, 10.94, 10.94], [0.76, 5.36, 5.19], [1.08, 3.02, 6.66], [3.9, 2.7, 2.87], [5.79, 11.05, 6.4], [1.79, 3.02, 9.48], [2.26, 0.09, 3.27], [0.93, 6.94, 9.45], [10.52, 8.78, 7.71], [5.01, 5.28, 3.2], [10.53, 9.04, 0.37], [7.47, 4.68, 8.53], [6.74, 6.47, 4.97], [9.1, 4.92, 4.41], [4.53, 9.47, 8.09], [3.96, 6.99, 1.54], [8.28, 10.75, 8.13], [10.28, 7.64, 5.01], [4.1, 9.5, 10.87], [0.92, 9.93, 5.64], [0.13, 9.59, 3.07], [1.9, 9.33, 9.2], [9.13, 10.08, 5.41], [10.66, 6.5, 2.43], [9.25, 7.06, 9.32], [8.7, 9.53, 2.56], [4.52, 4.59, 9.21], [7.56, 8.44, 6.85], [2.01, 5.14, 2.83], [3.71, 6.35, 5.34], [10.26, 2.5, 10.99], [5.4, 4.24, 6.79], [10.44, 3.66, 2.37], [2.51, 5.16, 7.57], [0.67, 4.9, 0.26], [6.53, 3.46, 4.45], [1.85, 2.44, 1.14], [1.96, 7.81, 3.88], [5.26, 6.83, 7.62], [9.07, 6.14, 6.87]]}}, "density": {"method": "The volume that VASP's r²SCAN gave after the learned potential's quench.", "known_error": "Against 31 measured amorphous metals it was 3% high on average, and its root-mean-square error in a change was 9%.", "g_per_cm3": 17.0}, "resistivity": {"method": "Calculated by the Kubo–Greenwood formula, in r²SCAN without spin, by our plane-wave PAW DFT code, at 500 eV on a shifted 3×3×3 mesh. The formula's delta function is broadened to a half-width of 0.1 eV at 1/e of its height. The conductivity is averaged over the axes. The structure is VASP's relaxed one, with no thermal motion, so the temperature enters only by the Fermi function. Spin–orbit coupling, localisation beyond the cell, and a real sample's impurities, voids and surfaces are left out.", "known_error": "It narrowly missed our bar on 93 measured amorphous metals with under 40% of Mn, Fe and Co. It was about 10% low on average, and the root-mean-square error of the logarithm was 26% (32% among films), against 53% for one constant. By a split made afterwards, the 71 that are based on transition metals give 21% against 28%, with 83% of clearly different pairs in the right order, where our bar is 85%. All ten that measure over 300 µΩ cm came out at 0.4 to 0.7 of that. Only one of the 93 held nitrogen, and none was a boride or phosphide of an early transition metal.", "at_300_k_microohm_cm": 156.0, "at_other_broadenings_microohm_cm": {"0.05 eV": 157.0, "0.2 eV": 151.0, "0.4 eV": 146.0}, "notes_on_the_results": {"cautions": ["Among the checked alloys that were calculated at 100 to 200 µΩ cm, one constant did as well as this method (22%), so a small difference from another such alloy may not be real."]}}, "density_of_states": {"method": "Our sums over the same levels, in r²SCAN without spin, by our plane-wave PAW DFT code, each broadened by exp(−x²/s²) with s = 0.15 eV, and counting both spins.", "known_error": "It wasn't checked against measurements. A measured Sommerfeld coefficient is larger than the bare one, by the electrons' coupling to vibrations and spins.", "at_the_fermi_level_per_ev_and_atom": 0.49}, "run_times": ["r²SCAN ground state and Kubo–Greenwood sums in our DFT code (100 atoms): 156 s on 16 vCPUs (AMD EPYC)."]}